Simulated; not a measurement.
{"material": "I4/mmm NbGa₃(112) on Cmc2₁ MoP₂(010)", "family": "joints between two conductors", "design": {"substrate": "MoP2", "film": "NbGa3", "fit": 1}, "method": "One abrupt interface between two stoichiometric slabs in vacuum, at 0 K, with the film strained to the substrate. Indices are on the axes of each space group's standard setting. Each crystal was relaxed beforehand in r²SCAN+rVV10 in VASP. The learned potential PET-MAD ranked its faces and endings, and with D3 chose the arrangement, and but for magnetic metals and some other magnets set the film's thinning and inner displacements and each slab's far face, which DFT holds as they are. r²SCAN+rVV10 in our DFT code (PAW, 480 eV, dipole correction) relaxed up to 6 Å on each side of the interface, and the same atoms of each slab alone, for up to three pairs of endings. The values are those of the pair with the highest work of separation less the cost of its two cuts, which is the potential's less what the bare slabs gain in DFT.", "check_against_measurements": {"summary": "The works were compared with published values for 30 pairs. The 6 pairs of solid elements, whose values rest on estimated surface energies, were 0.27 J/m² off (root mean square), but the 24 of a metal on a carbide, nitride or boride, mostly measured as liquid drops and then raised by 28% (the median by which the solid metals' calculated surface energies exceed their liquids' measured surface tensions), were 1.3 J/m² too high on average, and their differences hardly beat predicting none (1.15 against 1.26 J/m²). The work functions of 41 faces, nearly all of elements, were 0.31 eV off, and 0.11 eV too low on average. Works between other compounds, and the distance, are unchecked. About a fifth of the library was added after this comparison: most of its magnets, ordered alloys and semimetals, every crystal of over 24 atoms, and those with Pr, Nd or a noble gas.", "properties": {"work of separation": {"bar": "missed, with an error in a change of 1.18 J/m², against a bar of 0.45 and 1.44 for predicting no change", "least_change_taken_as_resolved": "1.45 J/m²"}, "contact potential": {"bar": "missed, with an error in a change of 0.41 eV, against a bar of 0.30 and 0.82 for predicting no change", "least_change_taken_as_resolved": "0.45 eV"}}}, "warnings": ["Nothing tests how far the two crystals would react in time, or whether this interface could be grown. Other faces, endings or oxygen contents can give very different values."], "substrate": {"formula": "MoP2", "space_group": "Cmc2_1", "lattice_lengths_A": [3.156, 11.183, 4.99], "face": "(010)", "cells_in_the_ending": 1, "outer_planes_before_relaxing": "P, MoP at 1.3 Å", "on_the_relaxed_bare_face": "each element's outermost atom lies at a depth of 0.0 Å for P and 1.3 Å for Mo", "bare_work_function_eV": 4.92}, "film": {"formula": "NbGa3", "space_group": "I4/mmm", "lattice_lengths_A": [3.779, 3.779, 8.69], "face": "(112)", "cells_in_the_ending": 1, "outer_planes_before_relaxing": "NbGa₃, NbGa₃ at 2.3 Å", "on_the_relaxed_bare_face": "each element's outermost atom lies at a depth of 0.0 Å for Ga and 0.5 Å for Nb", "note": "The lattice lengths are the unstrained crystal's, and the bare levels the strained film's.", "bare_work_function_eV": 4.34}, "fit": "3 cells of NbGa₃(112) on 5 of MoP₂(010), with [11-1] along [001], in 78.7 Å² and 162 atoms; the film is strained by −1.6% and −2.2% in the plane and +1.1% along its normal", "values": {"work_of_separation_J_per_m2": 1.78, "shortest_distance_across_A": 2.32, "contact_potential_eV": -0.58}, "standard_errors": {}, "definitions": {"work_of_separation_J_per_m2": "The energy to part the interface into two relaxed slabs, with the film still strained.", "shortest_distance_across_A": "The shortest distance between an atom of the substrate and one of the film.", "contact_potential_eV": "The film's work function less the substrate's, on the bare faces that join."}, "search": ["the learned potential PET-MAD, with D3's dispersion, relaxed 32 placings, and has a work of separation of 2.18 J/m² for this one", "MoP₂ ends, before relaxing and in one cell of its face, in P, MoP at 1.3 Å", "NbGa₃ ends, before relaxing and in one cell of its face, in NbGa₃, NbGa₃ at 2.3 Å"], "other_endings": [], "bonding": "shortest distance across 2.32 Å (Ga–P, the film's atom first); contacts within 1.17 times their covalent radii and 0.7 Å of both atoms' shortest: Ga–P 3.8 per nm² at 2.32–2.50 Å, Nb–P 5.1 per nm² at 2.45–2.64 Å, Ga–Mo 2.5 per nm² at 3.07–3.08 Å", "structure": {"cell_A": [[0.0, 4.99, 0.0], [-15.778, 0.0, 0.0], [0.0, 0.0, 43.2]], "symbols": "P Mo P P Mo P P Mo P P Mo P P Mo P P Mo P P Mo P P Mo P P Mo P P Mo P P Mo P P Mo P P Mo P P Mo P P Mo P P Mo P P Mo P P Mo P P Mo P P Mo P P Mo P P Mo P P Mo P P Mo P P Mo P P Mo P P Mo P P Mo P P Mo P P Mo P Nb Ga Ga Ga Nb Ga Ga Ga Nb Ga Ga Ga Nb Ga Ga Ga Nb Ga Ga Ga Nb Ga Ga Ga Nb Ga Ga Ga Nb Ga Ga Ga Nb Ga Ga Ga Nb Ga Ga Ga Nb Ga Ga Ga Nb Ga Ga Ga Nb Ga Ga Ga Nb Ga Ga Ga Nb Ga Ga Ga Nb Ga Ga Ga Nb Ga Ga Ga Nb Ga Ga Ga", "substrate_atoms": 90, "positions_from_the_learned_potential_A": [[-11.05, 3.59, 6.75], [-12.63, 4.97, 8.1], [-11.05, 1.91, 8.15], [-11.05, 4.4, 9.84], [-12.63, 2.49, 10.07], [-11.05, 1.01, 11.27], [-12.62, 3.48, 12.36], [-11.04, 4.99, 13.56], [-12.62, 1.9, 13.83], [-9.47, 4.4, 15.38], [-11.04, 2.49, 15.65], [-12.62, 0.98, 16.85], [-11.03, 3.5, 17.93], [-12.61, 0.01, 19.12], [-11.01, 1.9, 19.37], [-11.03, 4.37, 21.02], [-9.47, 2.46, 21.19], [-11.16, 1.09, 22.41], [-7.9, 3.59, 6.75], [-9.47, 4.97, 8.1], [-7.89, 1.91, 8.15], [-7.89, 4.4, 9.84], [-9.47, 2.49, 10.07], [-7.9, 1.01, 11.27], [-9.47, 3.48, 12.36], [-7.89, 4.99, 13.56], [-9.47, 1.9, 13.83], [-6.31, 4.4, 15.38], [-7.89, 2.49, 15.65], [-9.47, 0.98, 16.85], [-7.89, 3.48, 17.95], [-9.46, 4.98, 19.16], [-7.89, 1.89, 19.4], [-7.9, 4.33, 21.02], [-6.31, 2.46, 21.14], [-7.85, 1.03, 22.4], [-4.74, 3.59, 6.75], [-6.31, 4.97, 8.1], [-4.74, 1.91, 8.15], [-4.74, 4.4, 9.84], [-6.32, 2.49, 10.07], [-4.74, 1.01, 11.27], [-6.31, 3.48, 12.36], [-4.73, 4.99, 13.56], [-6.31, 1.9, 13.83], [-3.16, 4.4, 15.38], [-4.73, 2.49, 15.65], [-6.31, 0.98, 16.85], [-4.74, 3.49, 17.95], [-6.31, 4.97, 19.16], [-4.74, 1.89, 19.4], [-4.73, 4.33, 21.02], [-3.15, 2.47, 21.19], [-4.78, 1.03, 22.4], [-1.58, 3.59, 6.75], [-3.16, 4.97, 8.1], [-1.58, 1.91, 8.15], [-1.58, 4.4, 9.84], [-3.16, 2.49, 10.07], [-1.58, 1.01, 11.27], [-3.16, 3.48, 12.36], [-1.58, 4.99, 13.56], [-3.16, 1.9, 13.83], [-0.0, 4.4, 15.38], [-1.58, 2.49, 15.65], [-3.16, 0.98, 16.85], [-1.6, 3.5, 17.93], [-3.16, 4.98, 19.16], [-1.62, 1.9, 19.37], [-1.6, 4.38, 21.03], [-15.78, 2.51, 21.05], [-1.47, 1.1, 22.41], [-14.21, 3.59, 6.75], [-0.0, 4.97, 8.1], [-14.2, 1.91, 8.15], [-14.2, 4.4, 9.84], [-0.0, 2.49, 10.07], [-14.21, 1.01, 11.27], [-15.78, 3.48, 12.36], [-14.2, 4.99, 13.56], [-15.78, 1.9, 13.83], [-12.62, 4.4, 15.38], [-14.2, 2.49, 15.65], [-15.78, 0.98, 16.85], [-14.2, 3.52, 17.91], [-0.02, 0.01, 19.12], [-14.2, 1.9, 19.31], [-14.2, 4.37, 20.95], [-12.63, 2.5, 21.05], [-14.2, 1.13, 22.22], [-14.22, 2.36, 35.9], [-1.07, 2.36, 36.45], [-15.49, 4.87, 36.08], [-12.94, 4.88, 36.09], [-1.07, 1.02, 33.75], [-14.22, 0.92, 33.75], [-12.88, 3.5, 33.78], [-15.56, 3.5, 33.77], [-14.22, 4.64, 31.45], [-1.07, 4.64, 31.45], [-15.53, 2.15, 31.45], [-12.91, 2.15, 31.45], [-1.08, 3.29, 29.22], [-14.22, 3.26, 29.13], [-12.9, 0.78, 29.14], [-15.54, 0.78, 29.14], [-14.22, 1.85, 26.79], [-1.08, 2.05, 26.9], [-15.51, 4.37, 26.89], [-12.92, 4.37, 26.89], [-1.09, 0.57, 24.81], [-14.22, 0.41, 24.4], [-12.86, 3.08, 24.48], [-15.57, 3.08, 24.48], [-8.96, 2.36, 35.9], [-11.59, 2.36, 36.45], [-10.23, 4.87, 36.08], [-7.68, 4.88, 36.09], [-11.59, 1.02, 33.75], [-8.96, 0.92, 33.75], [-7.62, 3.5, 33.78], [-10.3, 3.5, 33.77], [-8.96, 4.64, 31.45], [-11.59, 4.64, 31.45], [-10.27, 2.15, 31.45], [-7.65, 2.15, 31.45], [-11.59, 3.29, 29.22], [-8.96, 3.27, 29.14], [-7.64, 0.78, 29.13], [-10.28, 0.79, 29.15], [-8.95, 1.89, 26.82], [-11.58, 2.05, 26.9], [-10.26, 4.39, 26.9], [-7.65, 4.42, 26.84], [-11.56, 0.57, 24.8], [-9.0, 0.38, 24.47], [-7.63, 3.09, 24.48], [-10.29, 3.04, 24.39], [-3.7, 2.36, 35.9], [-6.33, 2.36, 36.45], [-4.97, 4.87, 36.08], [-2.43, 4.88, 36.09], [-6.33, 1.02, 33.75], [-3.7, 0.92, 33.75], [-2.36, 3.5, 33.78], [-5.04, 3.5, 33.77], [-3.7, 4.64, 31.45], [-6.33, 4.64, 31.45], [-5.01, 2.15, 31.45], [-2.39, 2.15, 31.45], [-6.33, 3.28, 29.15], [-3.71, 3.27, 29.14], [-2.38, 0.79, 29.15], [-5.02, 0.78, 29.13], [-3.72, 1.89, 26.82], [-6.33, 2.01, 26.78], [-5.01, 4.42, 26.84], [-2.4, 4.39, 26.9], [-6.33, 0.64, 24.51], [-3.65, 0.37, 24.47], [-2.36, 3.04, 24.4], [-5.03, 3.08, 24.48]], "relaxed_positions_A": [[-11.05, 3.59, 6.75], [-12.63, 4.97, 8.1], [-11.05, 1.91, 8.15], [-11.05, 4.4, 9.84], [-12.63, 2.49, 10.07], [-11.05, 1.01, 11.27], [-12.62, 3.48, 12.36], [-11.04, 4.99, 13.56], [-12.62, 1.9, 13.83], [-9.47, 4.4, 15.38], [-11.04, 2.49, 15.65], [-12.62, 0.98, 16.85], [-11.04, 3.49, 17.94], [-12.61, 0.0, 19.15], [-11.03, 1.9, 19.4], [-11.03, 4.39, 21.02], [-9.47, 2.48, 21.23], [-11.11, 1.06, 22.42], [-7.9, 3.59, 6.75], [-9.47, 4.97, 8.1], [-7.89, 1.91, 8.15], [-7.89, 4.4, 9.84], [-9.47, 2.49, 10.07], [-7.9, 1.01, 11.27], [-9.47, 3.48, 12.36], [-7.89, 4.99, 13.56], [-9.47, 1.9, 13.83], [-6.31, 4.4, 15.38], [-7.89, 2.49, 15.65], [-9.47, 0.98, 16.85], [-7.89, 3.49, 17.95], [-9.46, 4.98, 19.18], [-7.88, 1.91, 19.41], [-7.91, 4.38, 21.02], [-6.31, 2.49, 21.17], [-7.82, 1.03, 22.42], [-4.74, 3.59, 6.75], [-6.31, 4.97, 8.1], [-4.74, 1.91, 8.15], [-4.74, 4.4, 9.84], [-6.32, 2.49, 10.07], [-4.74, 1.01, 11.27], [-6.31, 3.48, 12.36], [-4.73, 4.99, 13.56], [-6.31, 1.9, 13.83], [-3.16, 4.4, 15.38], [-4.73, 2.49, 15.65], [-6.31, 0.98, 16.85], [-4.74, 3.49, 17.95], [-6.31, 4.98, 19.18], [-4.75, 1.91, 19.41], [-4.72, 4.38, 21.02], [-3.16, 2.49, 21.23], [-4.81, 1.03, 22.42], [-1.58, 3.59, 6.75], [-3.16, 4.97, 8.1], [-1.58, 1.91, 8.15], [-1.58, 4.4, 9.84], [-3.16, 2.49, 10.07], [-1.58, 1.01, 11.27], [-3.16, 3.48, 12.36], [-1.58, 4.99, 13.56], [-3.16, 1.9, 13.83], [0.0, 4.4, 15.38], [-1.58, 2.49, 15.65], [-3.16, 0.98, 16.85], [-1.59, 3.49, 17.94], [-3.16, 4.98, 19.18], [-1.6, 1.9, 19.4], [-1.6, 4.39, 21.02], [-15.76, 2.49, 21.12], [-1.52, 1.07, 22.42], [-14.21, 3.59, 6.75], [-0.0, 4.97, 8.1], [-14.2, 1.91, 8.15], [-14.2, 4.4, 9.84], [-0.0, 2.49, 10.07], [-14.21, 1.01, 11.27], [-15.78, 3.48, 12.36], [-14.2, 4.99, 13.56], [-15.78, 1.9, 13.83], [-12.62, 4.4, 15.38], [-14.2, 2.49, 15.65], [-15.78, 0.98, 16.85], [-14.2, 3.51, 17.92], [-0.01, 0.0, 19.15], [-14.2, 1.91, 19.35], [-14.2, 4.36, 20.96], [-12.64, 2.49, 21.12], [-14.21, 1.08, 22.26], [-14.21, 2.36, 35.95], [-1.07, 2.36, 36.49], [-15.49, 4.87, 36.12], [-12.94, 4.88, 36.13], [-1.07, 1.02, 33.79], [-14.21, 0.92, 33.79], [-12.88, 3.49, 33.82], [-15.55, 3.49, 33.81], [-14.22, 4.64, 31.49], [-1.07, 4.64, 31.49], [-15.53, 2.14, 31.49], [-12.9, 2.14, 31.49], [-1.07, 3.29, 29.23], [-14.22, 3.29, 29.15], [-12.89, 0.8, 29.18], [-15.54, 0.8, 29.18], [-14.22, 1.91, 26.8], [-1.08, 2.1, 26.87], [-15.52, 4.43, 26.91], [-12.91, 4.43, 26.91], [-1.09, 0.63, 24.79], [-14.22, 0.37, 24.47], [-12.81, 3.11, 24.49], [-15.63, 3.11, 24.49], [-8.95, 2.36, 35.95], [-11.59, 2.36, 36.49], [-10.23, 4.87, 36.12], [-7.68, 4.88, 36.13], [-11.59, 1.02, 33.79], [-8.95, 0.92, 33.79], [-7.62, 3.49, 33.82], [-10.29, 3.49, 33.81], [-8.96, 4.64, 31.49], [-11.59, 4.64, 31.49], [-10.27, 2.14, 31.49], [-7.65, 2.14, 31.49], [-11.59, 3.29, 29.23], [-8.95, 3.29, 29.17], [-7.64, 0.79, 29.18], [-10.28, 0.79, 29.17], [-8.94, 1.94, 26.84], [-11.57, 2.11, 26.86], [-10.27, 4.42, 26.88], [-7.64, 4.45, 26.89], [-11.57, 0.64, 24.79], [-9.0, 0.38, 24.53], [-7.62, 3.11, 24.53], [-10.24, 3.08, 24.16], [-3.69, 2.36, 35.95], [-6.33, 2.36, 36.49], [-4.97, 4.87, 36.12], [-2.42, 4.88, 36.13], [-6.33, 1.02, 33.79], [-3.7, 0.92, 33.79], [-2.36, 3.49, 33.82], [-5.03, 3.49, 33.81], [-3.7, 4.64, 31.49], [-6.33, 4.64, 31.49], [-5.01, 2.14, 31.49], [-2.39, 2.14, 31.49], [-6.33, 3.28, 29.19], [-3.7, 3.28, 29.17], [-2.38, 0.79, 29.17], [-5.02, 0.79, 29.18], [-3.71, 1.94, 26.84], [-6.33, 2.01, 26.82], [-5.02, 4.45, 26.89], [-2.39, 4.42, 26.88], [-6.33, 0.66, 24.55], [-3.65, 0.38, 24.53], [-2.42, 3.08, 24.15], [-5.04, 3.11, 24.53]], "largest_force_eV_per_A": 0.058}, "run_times": ["structure search with the learned potential PET-MAD and D3 (162 atoms): 210 s on 16 vCPUs (AMD EPYC).", "r²SCAN+rVV10 relaxation of a slab in our DFT code, 3 runs (72 to 162 atoms): 252 to 828 s each on 16 vCPUs (Intel Xeon).", "r²SCAN+rVV10 single point of a slab in our DFT code, 3 runs (72 to 162 atoms): 86 to 561 s each on 16 vCPUs (Intel Xeon)."]}